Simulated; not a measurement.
{"series": "The residual resistivity of Ta (bcc) with Mo on sites of Ta", "what_changes": "their number", "about": "These values are gathered from the members' own records, and the series may have further members that aren't given here. A pair of members is compared in the methods that have both. The methods disagree on it if two put it in opposite orders, each by more than any stated margin, and it's otherwise too close to tell if one is within that margin. Signs are counted likewise. A percentage is null where the mean size is within the margin. Agreement between methods doesn't show that they're right.", "quantities": [{"quantity": "the residual resistivity, in µΩ·cm", "methods_and_checks": ["The Kubo–Greenwood formula on plane-wave DFT in VASP, with our own extrapolation from an added scattering rate η to none, in three random supercells of about 200 sites, with their atoms at rest after relaxations by a learned potential and then PBEsol. The cells' scatter leaves a value unsure by several per cent or more, in all the methods alike, so close members' order is unsure. We didn't calculate whether a crystal would hold so much disorder. We compared about 680 of our results with about 3 defects for each 100 sites, in PBEsol, with the dilute limit by another method and program, which they needn't match exactly. In hosts with ample carriers, about 530 defects with no spin gave a median of 0.99 times that limit, with four fifths between 0.78 and 1.22 times, and all between 0.3 and 2.5. Another 70 weak scatterers, whose limit is under 5 µΩ·cm, gave 0.8 to 2.3 times, and 34 that were run with spin 0.2 to 1.9. In semimetals and other hosts with few carriers, 46 gave 0.1 to 3.3 times. That leaves out the cases that we call unresolved and ten whose guests lay in another place, and no larger amount was compared. The functionals share these errors, so their spread is no bound on them. This method narrowly passed its lab check on crystals. r²SCAN (or PBEsol, for three with moments) was off by a factor of 1.32 on average, where our limit for passing is 1.35, against the measured residual resistivities of 21 crystals with 2 to 26% of vacancies or solutes. It gave 0.6 to 1.3 times the measured value, but 3.5 times for one nitride whose perfect crystal is unstable. It put in the right order all ten pairs that differ only in amount, and whose measured values differ by over 20%. None had interstitials or exchanged atoms, and none was of NiAl, TiN, Ru, Mo, Rh or Ir."], "members": [{"member": "3.0 for each 100 of all its sites", "note": "Spin–orbit coupling, which these values lack, raised the resistivity of a lone defect of their sort by 17% in our other runs.", "r²SCAN": 2.5, "PBEsol": 2.6, "LDA": 2.5}, {"member": "6.0 for each 100 of all its sites", "note": "Spin–orbit coupling, which these values lack, raised the resistivity of a lone defect of their sort by 17% in our other runs.", "r²SCAN": 4.6, "PBEsol": 4.7, "LDA": 4.7}, {"member": "12.0 for each 100 of all its sites", "note": "Spin–orbit coupling, which these values lack, raised the resistivity of a lone defect of their sort by 17% in our other runs.", "r²SCAN": 7.3, "PBEsol": 7.6, "LDA": 7.8}], "agreement": {"margin": 2.0, "all methods": {"on_each_member's_sign": {"agree": 3, "disagree": 0}, "on_each_pair's_order": {"agree": 3, "disagree": 0}}, "PBEsol against r²SCAN": {"on_each_member's_sign": {"agree": 3, "disagree": 0}, "on_each_pair's_order": {"agree": 3, "disagree": 0}, "mean_difference": 0.167, "mean_absolute_difference_as_percent_of_the_mean_size": 3.5, "mean_absolute_difference_in_changes_between_members_as_percent_of_their_mean_size": 4.2}, "LDA against r²SCAN": {"on_each_member's_sign": {"agree": 3, "disagree": 0}, "on_each_pair's_order": {"agree": 3, "disagree": 0}, "mean_difference": 0.2, "mean_absolute_difference_as_percent_of_the_mean_size": 4.2, "mean_absolute_difference_in_changes_between_members_as_percent_of_their_mean_size": 10.4}}}]}